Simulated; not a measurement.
{"formula": "Zr4Si3Sb5", "space_group": "P-4m2", "property": "plasma frequency and Fermi velocity", "method": {"name": "r²SCAN", "program": "The DFT code and BoltzTraP2 26.3.1", "known_error": "In our tests on 28 metals, its plasma frequencies missed the measured ones by 13% in the median and were mostly too high, most of all in the magnets Fe and FeSn, at 1.7 and 2.6 times the measured."}, "notes": ["BoltzTraP2 interpolated the bands from 546 irreducible k-points. The sums over the Fermi surface are at 300 K, without spin–orbit coupling. The plasma frequency is Drude's, unscreened. All electrons are taken to have one mean free path λ, which isn't calculated. Correlations that make electrons heavier are left out."], "structure": {"cell": {"a": 3.84, "c": 17.342}, "sites": [["Zr", "2g", 0, 0.5, 0.1215], ["Zr", "2g", 0, 0.5, 0.6282], ["Si", "1a", 0, 0, 0], ["Si", "1b", 0.5, 0.5, 0], ["Si", "1c", 0.5, 0.5, 0.5], ["Sb", "1d", 0, 0, 0.5], ["Sb", "2g", 0, 0.5, 0.3019], ["Sb", "2g", 0, 0.5, 0.8108]], "relaxed_in": "r²SCAN", "starting_structure": "a calculated one from the Materials Project"}, "values": {"plasma_frequency_eV": 3.78, "rms_fermi_velocity_1e5_m_per_s": 6.45, "resistivity_times_mean_free_path_1e-16_ohm_m2": 22.8, "lowest_plasma_frequency_eV": 1.78, "highest_plasma_frequency_eV": 4.45, "resistivity_times_mean_free_path_along_best_axis_1e-16_ohm_m2": 16.6, "resistivity_times_mean_free_path_along_worst_axis_1e-16_ohm_m2": 89.1}, "ground_state": {"method": "r²SCAN", "program": "dft", "energy_above_hull_meV_per_atom": 27, "magnetic_order": "none"}, "notes_on_the_results": {"notes": ["The plasma frequency is 4.45 eV in the ab plane and 1.78 along c, with a root mean square of 3.78. On their own k-mesh, these sums have 0.28 states per eV and atom at the Fermi level.", "The resistivity times λ is 16.6 × 10⁻¹⁶ Ω m² in the ab plane and 89.1 along c, with a harmonic mean of 22.8."]}, "run_times": {"this_property": ["r²SCAN single point with band energies (12 atoms, 196 k-points, bands at 44 k-points): 28 s on 4 vCPUs (AMD EPYC).", "r²SCAN single point with band energies, 6 runs (12 atoms, 196 k-points): from 17 s (bands at 98 k-points) to 32 s (bands at 546 k-points) on 16 vCPUs (AMD EPYC), summing to 2.5 min.", "BoltzTraP2, band interpolation and Boltzmann transport, 4 runs (12 atoms, 6 bands): from 4 s (44 irreducible k-points) to 4 s (546 irreducible k-points) on 4 vCPUs (AMD EPYC), summing to 16 s.", "Together these used 43 vCPU-minutes."]}}